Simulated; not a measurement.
{"formula": "SrAg2GeF8", "space_group": "P2/m", "property": "band gap", "method": {"name": "HSE06, without phonons or spin–orbit coupling, but for the values that name the coupling", "program": "dft", "known_error": "In our tests on 80 compounds of Cu or Ag, HSE06 missed the measured gap by 0.35 eV on average, and was usually too narrow."}, "structure": {"cell": {"a": 4.37, "b": 7.218, "c": 5.602, "beta": 96.47}, "sites": [["Ag", "2i", 0, 0.2575, 0], ["Sr", "1g", 0.5, 0, 0.5], ["Ge", "1h", 0.5, 0.5, 0.5], ["F", "2m", -0.0013, 0, 0.2587], ["F", "2n", 0.1477, 0.5, 0.3045], ["F", "4o", 0.3754, 0.3146, 0.6866]], "relaxed_in": "r²SCAN", "starting_structure": "a calculated one from the Alexandria database"}, "values": {"band_gap_eV": 3.7, "gap_type": "direct", "valence_top_at": "Γ", "conduction_bottom_at": "Γ", "least_direct_gap_eV": 3.7, "band_gap_with_spin_orbit_eV": 3.66}, "ground_state": {"method": "r²SCAN", "program": "dft", "energy_above_hull_meV_per_atom": 69, "band_gap_eV": 2.19, "magnetic_order": "none"}, "notes_on_the_results": {"notes": ["The gap with spin–orbit coupling is HSE06's, less the 0.04 eV that the coupling takes from the gap in r²SCAN on this structure."]}, "run_times": {"this_property": ["HSE06 single point with band energies (12 atoms, 48 k-points, bands at 4 k-points): 19 s on 16 vCPUs (AMD EPYC).", "r²SCAN+SOC single point with band energies (12 atoms, 48 k-points, with a search for the band edges over many further k-points): 12 s on 16 vCPUs (AMD EPYC).", "Together these used 8.3 vCPU-minutes.", "Of these, the runs added for a study of the band edges with spin–orbit coupling (methods run: r²SCAN+SOC) used 3.2 vCPU-minutes.", "A calculation may also rest on runs that weren't added for it."]}}